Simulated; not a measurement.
{"formula": "HfRh3Ga2", "space_group": "P-3m1", "property": "orbital make-up of the electronic states", "method": {"name": "r²SCAN, with Löwdin's projections of the states", "program": "our DFT code", "known_error": "In our tests on 61 crystals, our DFT code and VASP agreed within 0.05 eV on a centre and 1 point on a share nine times in ten, but another choice of orbitals often changes a share by 10 to 60% of itself, and typically moves a centre by 0.1 eV, or by 0.3 for an early metal's d and 0.7 for a metal's p."}, "notes": ["Our DFT code projects the states on free atoms' orbitals, made orthogonal by Löwdin's method, and our own script averages over energy, so counts and shares are approximate.", "A shell's centre is the mean energy of the middle 80% of its filled states, over all its element's atoms, and its marks are the means around their 10% and 90% points. Its count includes its share of the bonds, so a formally empty shell has one too.", "Energies are from the Fermi level, and states are counted down to −12 eV, or −17 for Hf 5d, Ga 4s and Ga 4p. A shell may have gaps between its marks, so its centre is a mean and needn't be a level. Weight in a distant band can pull a mark far out, and the centre too.", "Densities of states are of both spins, and are converged to about 5%, except beside narrow peaks and in dips. Those at the Fermi level are averaged over about 0.1 eV, so beside a steep edge they take in its tail.", "The rest of the states lies in shells that aren't named, such as most elements' outer s, or in no orbital, as between the atoms. Most metals' empty p shells aren't projected on, so their neighbours' counts and shares take in part of that weight.", "These states are calculated without spin–orbit coupling, which would split Hf 5d."], "structure": {"cell": {"a": 4.368, "c": 10.702}, "sites": [["Hf", "2d", "1/3", "2/3", 0.1727], ["Rh", "2c", 0, 0, 0.264], ["Rh", "2d", "1/3", "2/3", 0.424], ["Rh", "2d", "1/3", "2/3", 0.9176], ["Ga", "1a", 0, 0, 0], ["Ga", "1b", 0, 0, 0.5], ["Ga", "2d", "1/3", "2/3", 0.666]], "relaxed_in": "r²SCAN", "starting_structure": "a calculated one from the Alexandria database"}, "values": {"filled_shells": {"Hf 5d": {"electrons_per_atom": 2.8, "centre_eV": -3.83, "lower_mark_eV": -6.9, "upper_mark_eV": -1.2}, "Rh 4d": {"electrons_per_atom": 8.4, "centre_eV": -3.37, "lower_mark_eV": -5.3, "upper_mark_eV": -1.7}, "Ga 4s": {"electrons_per_atom": 1.0, "centre_eV": -8.06, "lower_mark_eV": -9.8, "upper_mark_eV": -3.7}, "Ga 4p": {"electrons_per_atom": 2.2, "centre_eV": -4.37, "lower_mark_eV": -7.4, "upper_mark_eV": -1.4}}, "states_at_the_fermi_level_per_eV_per_atom": 0.73, "mean_states_per_eV_per_atom_in_ranges_from_the_fermi_level": {"−1.5 to 0 eV": 0.28, "−0.3 to 0 eV": 0.45, "0 to 0.3 eV": 0.77, "0 to 1.5 eV": 0.55}, "shares_at_the_fermi_level_percent": {"Rh 4d": 61, "Ga 4p": 18, "Hf 5d": 12, "Ga 4s": 1, "the rest": 8}, "states_at_the_fermi_level_per_eV_per_atom_of_its_element": {"Hf 5d": 0.51, "Rh 4d": 0.9, "Ga 4s": 0.02, "Ga 4p": 0.4}}, "ground_state": {"method": "r²SCAN", "program": "our DFT code", "energy_above_hull_meV_per_atom": 33, "magnetic_order": "none"}, "notes_on_the_results": {"notes": ["Within 1.5 eV of the Fermi level the density of states, per eV and atom and averaged over about 0.1 eV, is highest (0.90) at +0.10 eV. It stays above half of that from −0.18 to +0.68 eV. Within 1.5 eV of the Fermi level it is lowest (0.15) at −0.70 eV."]}, "run_times": {"this_property": ["Our DFT code, r²SCAN single point with density of states (12 atoms, 324 k-points, 1,734-point k-mesh for the density of states): 21 s on 16 vCPUs (AMD EPYC)."]}}